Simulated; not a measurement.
{"formula": "Al2Te5", "space_group": "C2/m", "property": "orbital make-up of the electronic states", "method": {"name": "r²SCAN+rVV10, with Löwdin's projections of the states", "program": "our DFT code", "known_error": "In our tests on 61 crystals, our DFT code and VASP agreed within 0.05 eV on a centre and 1 point on a share nine times in ten, but another choice of orbitals often changes a share by 10 to 60% of itself, and typically moves a centre by 0.1 eV, or by 0.3 for an early metal's d and 0.7 for a metal's p."}, "notes": ["Our DFT code projects the states on free atoms' orbitals, made orthogonal by Löwdin's method, and our own script averages over energy, so counts and shares are approximate.", "A shell's centre is the mean energy of the middle 80% of its filled states, over all its element's atoms, and its marks are the means around their 10% and 90% points. Its count includes its share of the bonds, so a formally empty shell has one too.", "Energies are from the valence-band top, and states are counted down to −17 eV. A shell may have gaps between its marks, so its centre is a mean and needn't be a level. Weight in a distant band can pull a mark far out, and the centre too.", "The shares of the highest filled and the lowest empty state are means over any states that are degenerate with them. Those within 0.3 eV can differ, since a flatter band nearby can outweigh that state.", "These states are calculated without spin–orbit coupling, which would split Te 5p.", "The remaining notes are on the crystal's structure and ground state.", "Without spin–orbit coupling, a narrow gap in r²SCAN+rVV10 of a compound of Sb, Te, Hg or Tl can be too wide as well as too narrow."], "caution": "Some of these results are doubtful; see the notes after them.", "structure": {"cell": {"a": 13.706, "b": 4.168, "c": 9.944, "beta": 126.8}, "sites": [["Al", "4i", 0.3726, 0, 0.5972], ["Te", "2a", 0, 0, 0], ["Te", "4i", 0.182, 0, 0.607], ["Te", "4i", 0.4116, 0, 0.1242]], "relaxed_in": "r²SCAN+rVV10", "starting_structure": "a calculated one from the Materials Project"}, "values": {"filled_shells": {"Al 3p": {"electrons_per_atom": 1.8, "centre_eV": null, "lower_mark_eV": null, "upper_mark_eV": -1.8}, "Te 5s": {"electrons_per_atom": 1.8, "centre_eV": -10.92, "lower_mark_eV": -12.5, "upper_mark_eV": -5.8}, "Te 5p": {"electrons_per_atom": 4.2, "centre_eV": -2.63, "lower_mark_eV": -5.2, "upper_mark_eV": -0.7}}, "shares_within_0.3_eV_of_the_valence_band_top_percent": {"Te 5p": 88, "Te 5s": 7, "Al 3p": 2, "the rest": 3}, "shares_within_0.3_eV_of_the_conduction_band_bottom_percent": {"Te 5p": 37, "Al 3p": 16, "Te 5s": 2, "the rest": 45}, "shares_of_the_highest_filled_state_percent": {"Te 5p": 91, "Al 3p": 4, "Te 5s": 2, "the rest": 3}, "shares_of_the_lowest_empty_state_percent": {"Te 5p": 35, "Al 3p": 13, "the rest": 51}}, "ground_state": {"method": "r²SCAN+rVV10", "program": "our DFT code", "energy_above_hull_meV_per_atom": 0, "magnetic_order": "none"}, "notes_on_the_results": {"notes": ["Part of Al 3p lies far down, among the s bands, which pull its lower mark down to −11.7 eV, and can pull its centre too, which comes out at −5.25 eV, so neither is given as a value.", "The rest of the states lies in shells that aren't named, such as most elements' outer s, or in no orbital, as between the atoms. At the conduction-band bottom it is so large that the named shells are a poor description."]}, "run_times": {"this_property": ["Our DFT code, r²SCAN+rVV10 single point with density of states (7 atoms, 7×7×7 k-mesh, 15×15×15 k-mesh for the density of states): 38 s on 16 vCPUs (AMD EPYC)."]}}